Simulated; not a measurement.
{"formula": "ScZr2Ni9", "space_group": "P4/mmm", "property": "relaxed structure and formation energy", "method": {"name": "r²SCAN", "program": "dft", "known_error": "On alloys and other crystals with few anions or none in our tests, it missed measured formation enthalpies by 0.05 eV per atom and volumes by 1.5% on average. Its competing phases and elements may have used any of our builds. Put on one zero, their energies agreed within 0.13 meV per atom in nine of ten, but about one magnetic run in fifty ended in another state."}, "notes": ["A learned potential took the relaxation's first steps, and DFT finished it. No distortion of lower symmetry was looked for, except any that an order of spins or orbitals brings, so the crystal may be unstable against one.", "The hull is built from a list of measured and predicted phases of these elements, in the same method. Most of those were relaxed by a learned potential and then loosely by DFT, which in a few left the potential's cell as it was.", "In our tests the cohesive energies of 22 transition metals missed by 0.4 eV per atom on average, and a compound carries its elements' errors in proportion.", "The states at the Fermi level are averaged over about 0.1 eV.", "A label such as Ni1 counts that element's sites, in the structure's order.", "The formation energy is relative to hcp Sc (ferromagnetic in r²SCAN, unlike the real metal; the moments lower that metal by about 40 meV per Sc atom), ω-Zr (lower in r²SCAN than its usual form) and ferromagnetic fcc Ni.", "Our list of phases has no other structure of this formula, so none was compared."], "structure": {"cell": {"a": 3.701, "c": 11.085}, "sites": [["Sc", "1a", 0, 0, 0], ["Zr", "2g", 0, 0, 0.3302], ["Ni", "1c", 0.5, 0.5, 0], ["Ni", "2e", 0, 0.5, 0.5], ["Ni", "2h", 0.5, 0.5, 0.3336], ["Ni", "4i", 0, 0.5, 0.1654]], "relaxed_in": "r²SCAN", "before_relaxation": {"source": "a calculated one from the Alexandria database", "space_group": "P4/mmm", "cell": {"a": 3.741, "c": 11.214}, "sites": [["Sc", "1a", 0, 0, 0], ["Zr", "2g", 0, 0, 0.3304], ["Ni", "1c", 0.5, 0.5, 0], ["Ni", "2e", 0, 0.5, 0.5], ["Ni", "2h", 0.5, 0.5, 0.3336], ["Ni", "4i", 0, 0.5, 0.1655]]}}, "values": {"formation_energy_eV_per_atom": -0.407, "energy_above_hull_meV_per_atom": 26, "cohesive_energy_eV_per_atom": 5.18, "band_gap_eV": 0.0, "states_at_fermi_level_per_eV_per_atom": 0.35, "unenhanced_sommerfeld_coefficient_mJ_per_K2_per_mol_of_atoms": 0.82, "density_g_per_cm3": 8.27, "volume_Å3_per_atom": 12.65, "magnetic_order": "none", "dimensions_of_bonding": 3, "is_polar": false, "nearest_neighbours_Å": {"Ni–Ni": 2.6, "Sc–Ni": 2.6, "Zr–Ni": 2.6}, "neighbours": {"Sc": "12 Ni (8 at 2.60 and 4 at 2.62 Å) [cuboctahedron]", "Zr": "12 Ni (4 at 2.60, 4 at 2.62 and 4 at 2.64 Å) [cuboctahedron]", "Ni1": "8 Ni at 2.60 Å and 4 Sc at 2.62 Å [cuboctahedron]", "Ni2": "8 Ni (4 at 2.61 and 4 at 2.62 Å) and 4 Zr at 2.64 Å [cuboctahedron]", "Ni3": "8 Ni (4 at 2.61 and 4 at 2.63 Å) and 4 Zr at 2.62 Å [cuboctahedron]", "Ni4": "2 Zr at 2.60 Å, 2 Sc at 2.60 Å and 8 Ni (2 at 2.60, 4 at 2.62 and 2 at 2.63 Å) [cuboctahedron]"}, "shortest_distances_of_other_pairs_Å": {"Sc–Zr": 3.66, "Sc–Sc": 3.7, "Zr–Zr": 3.7}, "lowest_mixture_of_other_formulas": [{"formula": "ScZr3Ni12", "space_group": "P-6m2", "share_of_atoms": 0.889, "formation_energy_eV_per_atom": -0.438, "structure_is_from": "our own calculations"}, {"formula": "ScNi3", "space_group": "R-3m", "share_of_atoms": 0.111, "formation_energy_eV_per_atom": -0.401, "structure_is_by_analogy": true}], "energy_above_that_mixture_meV_per_atom": 26}, "notes_on_the_results": {"notes": ["The relaxed crystal is itself among the listed phases, one from Alexandria.", "No lower state came from starting with parallel spins."]}, "run_times": {"relaxation_and_ground_state": ["The learned potential PET-OMat, first guess at the structure, which DFT may not use (12 atoms): 13 s on 4 vCPUs (Intel Xeon).", "r²SCAN single point, 5 runs (12 atoms): from 5 s (196 k-points, light settings) to 22 s (64 k-points, spin-polarised) on 4 vCPUs, summing to 58 s.", "r²SCAN relaxation (12 atoms, 256 k-points, 5 steps): 8 s on 16 vCPUs (AMD EPYC).", "r²SCAN single point with band energies (12 atoms, 288 k-points, bands at 149 k-points): 8 s on 16 vCPUs (AMD EPYC).", "Together these used 9.0 vCPU-minutes."]}}